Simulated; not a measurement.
{"material": "amorphous Bi₅₅Pb₄₅ oxide", "nominal_atomic_percent": {"Bi": 24.18, "O": 56.04, "Pb": 19.78}, "how_its_cells_were_made": "The learned potential PET-MAD-S 1.6 cooled 6 melts of about 99 atoms (starting temperature 4100 to 4400 K) at 90 to 97 K/ps, with its pressure corrected to DFT's, to 45% of their starting temperature, and then to 300 K in a few ps. VASP, in r²SCAN+rVV10 without spin, then relaxed each glass's atoms and volume at 0 K. Springs kept the hot anions from pairing. So fast a quench leaves more disorder than a real glass has, and the composition may really crystallise or unmix.", "cell": "Number 2 of 6. One cell's values scatter about the glass's.", "atoms_in_the_cell": {"Bi": 24, "O": 55, "Pb": 19}, "structure": {"method": "A learned potential's quench, last relaxed in r²SCAN+rVV10 by our DFT code.", "cubic_cell_side_angstrom": 12.614, "positions_angstrom": {"Bi": [[4.85, 0.87, 8.72], [1.85, 5.77, 10.08], [3.52, 7.76, 4.06], [3.02, 12.05, 11.33], [5.13, 7.78, 8.3], [1.26, 0.89, 8.14], [9.61, 10.31, 2.73], [5.59, 3.52, 2.53], [8.34, 0.98, 3.91], [4.51, 3.12, 11.26], [8.55, 1.34, 7.61], [1.63, 3.09, 0.47], [8.89, 7.17, 10.11], [5.8, 5.86, 5.64], [8.97, 4.86, 4.2], [1.54, 6.76, 1.06], [11.39, 2.9, 5.67], [7.58, 7.42, 2.33], [5.21, 1.65, 5.32], [10.25, 11.16, 9.36], [11.46, 7.39, 3.62], [11.46, 3.4, 2.18], [3.24, 10.59, 6.7], [11.42, 5.18, 8.47]], "O": [[7.05, 12.58, 8.7], [9.99, 5.31, 9.94], [2.5, 12.19, 9.32], [10.78, 5.2, 3.02], [12.34, 7.68, 1.42], [0.25, 2.85, 3.65], [10.06, 2.77, 3.71], [3.06, 2.82, 5.17], [6.38, 3.22, 4.59], [1.98, 12.29, 6.52], [2.59, 1.25, 12.11], [5.08, 4.94, 10.24], [2.84, 9.97, 4.66], [8.07, 6.46, 11.92], [6.17, 4.19, 0.06], [2.61, 4.4, 11.74], [4.77, 7.82, 5.73], [4.67, 5.44, 7.51], [4.3, 5.65, 4.03], [7.25, 2.3, 1.79], [7.25, 0.59, 5.81], [3.02, 3.53, 1.95], [0.28, 7.2, 9.04], [7.92, 9.36, 3.56], [9.75, 7.68, 2.22], [10.09, 6.58, 5.18], [10.85, 9.41, 4.13], [10.03, 1.32, 5.9], [9.5, 11.92, 7.52], [9.72, 11.93, 4.09], [4.33, 11.11, 2.22], [11.02, 3.07, 8.09], [6.23, 2.26, 9.85], [5.49, 9.97, 8.57], [5.19, 8.43, 2.89], [3.51, 2.51, 9.37], [2.52, 8.92, 1.58], [0.15, 1.38, 6.0], [1.04, 6.93, 11.65], [10.48, 8.06, 11.28], [7.54, 6.83, 4.33], [4.88, 1.52, 3.03], [1.99, 9.3, 7.65], [0.28, 4.44, 9.77], [6.89, 7.25, 7.28], [11.39, 9.63, 8.49], [12.04, 0.19, 8.89], [0.43, 4.85, 1.31], [7.96, 5.15, 2.3], [5.22, 2.78, 7.24], [6.29, 7.76, 10.14], [9.36, 1.09, 9.72], [4.95, 12.6, 10.72], [7.18, 11.99, 2.76], [8.39, 9.97, 9.2]], "Pb": [[11.17, 11.9, 5.89], [10.67, 6.49, 0.33], [5.72, 0.34, 1.38], [12.49, 8.81, 10.59], [7.27, 10.77, 7.33], [6.47, 4.3, 8.58], [1.75, 1.13, 4.46], [6.56, 9.97, 10.51], [2.22, 4.47, 3.81], [8.65, 8.19, 5.8], [2.14, 10.81, 2.71], [7.46, 0.7, 10.87], [3.16, 3.82, 7.45], [5.93, 10.55, 3.99], [11.3, 2.06, 10.06], [5.78, 6.31, 11.94], [4.54, 9.3, 0.92], [0.09, 8.43, 7.14], [8.24, 3.79, 0.44]]}}, "density": {"method": "The volume that VASP's r²SCAN+rVV10 gave after the learned potential's quench.", "known_error": "It was 4% from the measured density (root mean square) in 45 oxide glasses and dense films.", "g_per_cm3": 8.13}, "thermal_conductivity": {"method": "Calculated by the harmonic theory of Allen and Feldman, in r²SCAN+rVV10 without spin, by our plane-wave PAW DFT code. That relaxed the cell's atoms again at its volume, to 0.003 eV/Å, and found its force constants by perturbation theory, at 500 eV and Γ. They were interpolated to 4×4×4 wavevectors, with the long-ranged forces of the Born charges. A mode's diffusivity sums its couplings to the others by the heat flux, and we gave that sum's delta function a Gaussian's standard deviation of 0.63 meV, which is four spacings of the lower half of the modes. The modes have Bose–Einstein statistics, and the structure is frozen at every temperature. Anharmonicity, the long free paths of sound waves, any electrons' heat and a film's interfaces are left out.", "known_error": "It usually reads low, and it failed its check on films. For about 55 bulk oxide glasses at room temperature, it gave a median 0.8 of the measured value, and 0.65 to 1.1 for eight in ten. About a quarter of those were measured as diffusivities, which we multiplied by our own heat capacities. For 19 oxide and nitride films the median was 0.8 too, but that range was 0.5 to 1.6, and it predicted the changes between one laboratory's films no better than assuming none. In–Zn and In–Ga–Zn oxides read 0.45 to 0.75, and no oxide of Hf or Zr could be checked. Other temperatures are nearly unchecked, and the cold values can be much lower still, as Si₃N₄'s was at 100 K.", "at_300_k_w_per_m_k": 0.375, "along_x_y_and_z_at_300_k_w_per_m_k": [0.353, 0.423, 0.35], "by_temperature_w_per_m_k": {"100 K": 0.212, "150 K": 0.277, "200 K": 0.323, "250 K": 0.354, "300 K": 0.375, "400 K": 0.4, "500 K": 0.413, "600 K": 0.42}}, "dielectric_response": {"method": "Perturbation theory in r²SCAN+rVV10 by our DFT code, on a shifted 2×2×2 mesh, with the ions' part from the harmonic modes at Γ. One soft mode can dominate that part in a cell.", "known_error": "These weren't themselves checked against measurements. In 356 oxide cells both constants were a median 2% above those of a method in VASP, whose static constant erred by about 25% against measured oxides. That one was 1.6 to 1.8 times too high for five of nine films with much La or Zr, and only 0.4 to 0.6 of the four highest measured constants, those of Nb₂O₅, SrTa₂O₆, LaLuO₃ and a bismuth borate.", "electronic_dielectric_constant": 5.15, "static_dielectric_constant": 22.1, "mean_born_charges_e": {"Bi": 3.72, "O": -2.58, "Pb": 2.76}}, "run_times": ["r²SCAN+rVV10 relaxation, perturbation theory with a field and Allen–Feldman sums in our DFT code (98 atoms): 906 s on 16 vCPUs (AMD EPYC)."]}